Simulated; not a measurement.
{"formula": "GdCuO2", "space_group": "P6_3/mmc", "property": "phonon spectrum", "method": {"name": "harmonic phonons by finite displacements in r²SCAN", "program": "The DFT code for the forces and phonopy 4.13 for the interpolation, with our own scripts for the force constants and sums", "known_error": "In our tests of r²SCAN on magnetic insulators, mostly with a U, the highest optical frequency at Γ, without any longitudinal shift, was typically 1% from the measured one and at worst 35% (17 crystals), and the entropy, which lacks the spins' part, up to 22% too low (4)."}, "notes": ["The force constants are from frozen waves at 12 distinct wavevectors, on a superlattice that is at least 12 Å across.", "In its magnetic state the force constants repeat in a cell 2 times the primitive one, in which modes are counted.", "The LO–TO splitting is from Born charges and ε∞ found by perturbation theory with PBEsol, on the crystal as relaxed in PBEsol, so the longitudinal modes and the highest frequency are less sure than the rest.", "The modes are counted in a larger cell than the crystal's primitive one, and each wave holds several of the crystal's own. So Γ, the zone's boundary and a wave that doubles the cell are here the larger cell's, and no frequency counts as the crystal's value at one of those.", "The sums over the modes are given whether or not the crystal survives to each temperature, and leave out anharmonicity, thermal expansion and the spins' part.", "An instability between the calculated wavevectors could be missed, as could a weak one to a uniform strain.", "The Debye temperature is that of a Debye spectrum with the same mean frequency, and can lie far from the usual one, which rests on the sound waves.", "The dispersion's lines are in the reciprocal axes of the conventional cell, and run from Γ up to the wave that doubles the cell in which modes are counted, so each point also has the modes that are folded onto it. A point with * is interpolated, which is least sure for the lowest branches, and can make a real mode imaginary. At ζ = 0 the longitudinal modes have their shift for that direction. The moments make some equivalent directions unlike. Each line is only one of those, and its indices don't say which.", "Wavevectors q are in the reciprocal axes of the conventional cell.", "The remaining notes are on the crystal's structure and ground state.", "r²SCAN binds monovalent Cu in oxides too weakly against divalent Cu and the metal, by about 0.1 eV for each Cu atom in our test against measurement. So it makes Cu₂O unstable against CuO and Cu, though the real one is stable.", "The gap in r²SCAN is typically 20 to 30% too narrow, by our tests.", "r²SCAN can choose the wrong magnetic order, or give one to a crystal that really has none."], "structure": {"cell": {"a": 3.612, "c": 11.329}, "sites": [["Gd", "2a", 0, 0, 0], ["Cu", "2c", "1/3", "2/3", 0.25], ["O", "4f", "1/3", "2/3", 0.0908]], "relaxed_in": "r²SCAN", "starting_structure": "a calculated one from the Open Quantum Materials Database"}, "values": {"has_imaginary_modes": false, "highest_frequency_cm-1": 726, "dispersion_in_the_larger_cell_cm-1": {"(ζ, 0, 0)": {"ζ = 0": [0, 0, 0, 29, 29, 46, 50, 78, 84, 88, 98, 106, 109, 109, 114, 117, 126, 142, 155, 183, 210, 210, 212, 227, 262, 263, 301, 303, 303, 328, 329, 332, 357, 357, 358, 381, 381, 432, 446, 459, 604, 613, 620, 642, 651, 656, 672, 726], "ζ = 1/4*": [35, 47, 51, 67, 81, 83, 84, 86, 89, 92, 95, 103, 113, 114, 127, 133, 143, 154, 158, 185, 192, 193, 206, 211, 285, 287, 317, 319, 319, 328, 339, 340, 345, 352, 364, 369, 393, 444, 449, 461, 602, 611, 613, 630, 639, 644, 653, 688], "ζ = 1/2": [46, 46, 50, 50, 78, 78, 84, 84, 88, 88, 98, 98, 106, 106, 117, 117, 155, 155, 183, 183, 212, 212, 226, 226, 303, 303, 303, 303, 328, 328, 329, 329, 332, 332, 357, 357, 446, 446, 459, 459, 604, 604, 613, 613, 642, 642, 651, 651]}, "(ζ, ζ, 0)": {"ζ = 0": [0, 0, 0, 29, 29, 46, 50, 78, 84, 88, 98, 106, 109, 109, 114, 117, 126, 142, 155, 183, 210, 210, 212, 227, 262, 263, 301, 303, 303, 328, 329, 332, 357, 357, 358, 381, 381, 432, 446, 459, 604, 613, 620, 642, 651, 656, 672, 726], "ζ = 1/3*": [33, 40, 53, 74, 80, 85, 85, 88, 88, 89, 98, 102, 105, 120, 134, 154, 154, 166, 177, 178, 189, 198, 198, 206, 276, 289, 309, 320, 323, 333, 334, 343, 345, 357, 358, 370, 410, 452, 453, 465, 602, 602, 606, 632, 637, 642, 642, 680], "ζ = 1/2": [46, 46, 50, 50, 78, 78, 84, 84, 88, 88, 98, 98, 106, 106, 117, 117, 155, 155, 183, 183, 212, 212, 226, 226, 303, 303, 303, 303, 328, 328, 329, 329, 332, 332, 357, 357, 446, 446, 459, 459, 604, 604, 613, 613, 642, 642, 651, 651]}, "(0, 0, ζ)": {"ζ = 0": [0, 0, 0, 29, 29, 46, 50, 78, 84, 88, 98, 106, 109, 109, 114, 114, 117, 142, 155, 183, 210, 212, 227, 247, 262, 263, 301, 301, 303, 303, 328, 329, 332, 357, 357, 358, 381, 381, 446, 459, 604, 613, 642, 651, 656, 672, 697, 726], "ζ = 1/4*": [10, 10, 26, 26, 47, 47, 50, 80, 83, 89, 95, 109, 110, 110, 113, 113, 116, 125, 159, 178, 215, 220, 225, 244, 267, 267, 294, 294, 305, 306, 320, 325, 341, 355, 362, 363, 379, 379, 448, 457, 605, 611, 644, 650, 658, 668, 706, 726], "ζ = 1/2": [19, 19, 19, 19, 48, 48, 82, 82, 90, 90, 91, 91, 112, 112, 112, 112, 113, 113, 168, 168, 221, 221, 235, 235, 279, 279, 279, 279, 311, 311, 315, 315, 349, 349, 372, 372, 372, 372, 453, 453, 608, 608, 647, 647, 663, 663, 720, 720]}}, "density_of_states": {"bin_width_cm-1": 40, "percent_of_modes": [1, 10, 20, 7, 6, 6, 1, 9, 12, 4, 2, 5, 0, 0, 0, 8, 7, 1, 0]}, "mean_frequency_cm-1": 283, "mean_frequency_by_element_cm-1": {"Gd": 128, "Cu": 161, "O": 423}, "debye_temperature_of_the_mean_frequency_K": 544, "widest_gap_cm-1": 137, "branch_groups": [{"branches": 24, "range_cm-1": [0, 247], "kinetic_energy_percent": {"Gd": 48, "Cu": 45}}, {"branches": 16, "range_cm-1": [262, 465], "kinetic_energy_percent": {"O": 96}}, {"branches": 8, "range_cm-1": [602, 726], "kinetic_energy_percent": {"O": 88, "Cu": 12}}], "zero_point_energy_meV_per_atom": 52.7, "vibrational_free_energy_meV_per_atom": {"50 K": 52, "100 K": 49, "200 K": 34, "298 K": 10, "600 K": -100, "1000 K": -304}, "vibrational_entropy_J_per_K_mol_atoms": {"50 K": 3.4, "100 K": 9.2, "200 K": 19.2, "298 K": 26.8, "600 K": 42.4, "1000 K": 54.7}, "isochoric_heat_capacity_J_per_K_mol_atoms": {"50 K": 5.9, "100 K": 11.2, "200 K": 17.5, "298 K": 20.6, "600 K": 23.6, "1000 K": 24.4}, "isochoric_specific_heat_at_298_K_J_per_g_K": 0.326, "mean_on_site_force_constant_N_per_m": {"Gd": 201, "Cu": 186, "O": 191}, "rms_displacement_along_one_axis_at_298_K_Å": {"Gd": 0.089, "Cu": 0.115, "O": 0.091}, "rms_displacement_along_one_axis_at_0_K_Å": {"Gd": 0.034, "Cu": 0.05, "O": 0.056}, "rms_displacement_by_axis_at_298_K_Å": {"Gd": {"c": 0.119, "perpendicular to c": 0.069}, "Cu": {"c": 0.079, "perpendicular to c": 0.129}, "O": {"c": 0.083, "perpendicular to c": 0.094}}}, "ground_state": {"method": "r²SCAN", "program": "dft", "energy_above_hull_meV_per_atom": 21, "magnetic_order": "antiferromagnetic"}, "notes_on_the_results": {"notes": ["At Γ the optical modes are at 29, 29, 46, 50, 78, 84, 88, 98, 106, 109, 109, 114, 114, 117, 142, 155, 183, 210, 210, 212, 227, 262, 263, 301, 301, 303, 303, 328, 329, 332, 357, 357, 358, 381, 381, 446, 459, 603, 613, 620, 642, 651, 656, 672 and 726 cm⁻¹. That is without the field of a longitudinal wave, which raises no mode above the highest.", "On the zone's boundary, where a wave doubles the cell, the lowest mode at each point is 19 cm⁻¹ at q = (0, 0, 1/2), 35 cm⁻¹ at q = (1/4, 0, 0), 46 cm⁻¹ at q = (1/2, 0, 0), 48 cm⁻¹ at q = (1/4, 1/4, 0), 48 cm⁻¹ at q = (1/4, 1/4, 1/2), 48 cm⁻¹ at q = (1/2, 0, 1/2) and 64 cm⁻¹ at q = (1/4, 0, 1/2). The softest has 71% of its kinetic energy on Gd, 15% on Cu and 14% on O, and moves the atoms mostly perpendicular to c.", "The forces are those of its calculated antiferromagnetic order at 0 K."]}, "run_times": {"this_property": ["r²SCAN single point, 60 runs (spin-polarised): from 29 s (32 atoms, 32 k-points) to 3.2 min (64 atoms, 16 k-points) on 16 vCPUs (AMD EPYC), summing to 1.7 h.", "r²SCAN single point, 27 runs (64 atoms, 16 k-points, spin-polarised): 73 s to 3.2 min each on 16 vCPUs, summing to 54 min.", "PBEsol single point (32 atoms, 16 k-points, spin-polarised): 37 s on 4 vCPUs (AMD EPYC).", "PBEsol single point (32 atoms, 72 k-points, spin-polarised): 29 s on 16 vCPUs (AMD EPYC).", "PBEsol relaxation (32 atoms, 16 k-points, spin-polarised, 5 steps): 21 s on 16 vCPUs (AMD EPYC).", "PBEsol single point with band energies, 3 runs (32 atoms, 72 k-points, spin-polarised): from 37 s (bands at 6 k-points) to 75 s (bands at 60 k-points) on 16 vCPUs (AMD EPYC), summing to 2.7 min.", "PBEsol DFPT permittivity and Born charges with their ground state (32 atoms, 36 k-points, 144-point k-mesh for the field's response in a reduced basis, spin-polarised): 13 min on 16 vCPUs (AMD EPYC).", "phonopy, phonon spectrum and thermal properties from given force constants (16 atoms): 3 s on 4 vCPUs (AMD EPYC).", "phonopy, phonon density of states from given force constants (16 atoms): 2 s on 4 vCPUs (Intel Xeon).", "phonopy, phonon dispersion from given force constants (16 atoms): 2 s on 4 vCPUs (Intel Xeon).", "Together these used 47 vCPU-hours."]}}